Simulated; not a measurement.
{"formula": "Na4TlRh3O8", "space_group": "R-3m", "property": "spin–orbit splittings at the band edges", "method": {"name": "r²SCAN with spin–orbit coupling", "program": "dft", "known_error": "In our tests on 11 semiconductors with no atom heavier than tellurium, r²SCAN's split-off energies were typically 5% under the measured ones (in Carrier and Wei, arXiv:cond-mat/0403409), while its gaps are usually too narrow, and its spin splittings have had only one test against measurement (Sakano et al., arXiv:1205.3005)."}, "notes": ["The bands, and so the gap, were made self-consistent with spin–orbit coupling, with no atom moved.", "The crystal has an inversion, which with time reversal keeps every level twofold, so no band's spins are split.", "Coordinates of k are in the reciprocal axes of the conventional cell.", "The remaining notes are on the crystal's structure and ground state.", "In our tests on compounds of Rh, Ir, Pd, Pt or Au with oxygen or a halogen, the gap in r²SCAN was typically 30 to 50% narrower than HSE06's, which may itself be too wide."], "structure": {"cell": {"a": 6.369, "c": 15.605}, "sites": [["Na", "3a", 0, 0, 0], ["Na", "9e", 0.5, 0, 0], ["Tl", "3b", 0, 0, 0.5], ["Rh", "9d", 0.5, 0, 0.5], ["O", "6c", 0, 0, 0.2318], ["O", "18h", 0.1541, 0.8459, 0.097]], "relaxed_in": "r²SCAN", "starting_structure": "a calculated one from the Alexandria database"}, "values": {"r²SCAN_gap_without_the_coupling_eV": 1.63, "r²SCAN_gap_with_the_coupling_eV": 1.63, "valence_top_at": "zone-boundary point k = (0, 0.5, 1)", "conduction_bottom_at": "zone-boundary point k = (0, 0.5, 1)", "valence_spin_splitting_meV": 0, "valence_spin_splitting_coefficient_α_eV_Å": 0, "conduction_spin_splitting_meV": 0, "conduction_spin_splitting_coefficient_α_eV_Å": 0}, "ground_state": {"method": "r²SCAN", "program": "dft", "energy_above_hull_meV_per_atom": 25, "magnetic_order": "none"}, "notes_on_the_results": {"notes": ["Without the coupling, neither edge is a threefold level that lies clear of the other bands, so no split-off energy is given."]}, "run_times": {"this_property": ["r²SCAN+SOC single point with band energies (16 atoms, 4×4×4 k-mesh, with a search for the band edges): 69 s on 16 vCPUs (AMD EPYC)."]}}